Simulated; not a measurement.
{"formula": "SrLaSi2", "space_group": "Cmcm", "property": "relaxed structure and formation energy", "method": {"name": "r²SCAN", "program": "dft", "known_error": "On alloys and other crystals with few anions or none in our tests, it missed measured formation enthalpies by 0.05 eV per atom and volumes by 1.5% on average. Its competing phases and elements may have used any of our builds. Put on one zero, their energies agreed within 0.13 meV per atom in nine of ten, but about one magnetic run in fifty ended in another state."}, "notes": ["A learned potential took the relaxation's first steps, and DFT finished it. No distortion of lower symmetry was looked for, except any that an order of spins or orbitals brings, so the crystal may be unstable against one.", "The hull is built from a list of measured and predicted phases of these elements, in the same method. Most of those were relaxed by a learned potential and then loosely by DFT, which in a few left the potential's cell as it was.", "The states at the Fermi level are averaged over about 0.1 eV.", "The formation energy is relative to fcc Sr (ferromagnetic in r²SCAN, unlike the real metal; the moments lower that metal by about 8 meV per Sr atom), double hcp La and diamond Si.", "Our list of phases has no other structure of this formula, so none was compared.", "r²SCAN can give a metal moments that are too large, or that the real one lacks, and can choose the wrong order."], "values": {"formation_energy_eV_per_atom": -0.683, "energy_above_hull_meV_per_atom": 0, "cohesive_energy_eV_per_atom": 4.45, "band_gap_eV": 0.0, "states_at_fermi_level_per_eV_per_atom": 0.28, "unenhanced_sommerfeld_coefficient_mJ_per_K2_per_mol_of_atoms": 0.67, "density_g_per_cm3": 4.29, "volume_Å3_per_atom": 27.34, "magnetic_order": "antiferromagnetic", "kind_of_order_is_decided_in_this_method": true, "net_moment_μB_per_formula_unit": 0.0, "dimensions_of_bonding": 3, "is_polar": false, "nearest_neighbours_Å": {"Si–Si": 2.45, "La–Si": 3.17, "Sr–Si": 3.3}, "neighbours": {"Sr": "6 Si (4 at 3.30 and 2 at 3.48 Å), 5 La (1 at 3.87, 2 at 3.95 and 2 at 4.16 Å) and 4 Sr at 4.14 Å", "La": "8 Si (4 at 3.17 and 4 at 3.21 Å), 2 La at 3.63 Å and 3 Sr (1 at 3.87 and 2 at 3.95 Å)", "Si": "2 Si at 2.45 and 2.48 Å (111° apart), 4 La (2 at 3.17 and 2 at 3.21 Å) and 3 Sr (2 at 3.30 and 1 at 3.48 Å)"}, "lowest_mixture_of_other_formulas": [{"formula": "LaSi", "space_group": "Cmcm", "share_of_atoms": 0.5, "formation_energy_eV_per_atom": -0.809, "structure_is_from": "the Materials Project"}, {"formula": "SrSi", "space_group": "Cmcm", "share_of_atoms": 0.5, "formation_energy_eV_per_atom": -0.547, "structure_is_from": "the Materials Project"}], "energy_above_that_mixture_meV_per_atom": -5}, "structure": {"cell": {"a": 4.622, "b": 14.135, "c": 6.697}, "sites": [["Sr", "4c", 0, 0.2238, 0.25], ["La", "4c", 0, 0.9503, 0.25], ["Si", "8f", 0, 0.4184, 0.5674]], "relaxed_in": "r²SCAN", "before_relaxation": {"source": "a guess, made by putting other elements into another crystal's structure, and relaxing or resizing it with learned potentials", "space_group": "Cmcm", "cell": {"a": 4.601, "b": 14.036, "c": 6.698}, "sites": [["Sr", "4c", 0, 0.2224, 0.25], ["La", "4c", 0, 0.9544, 0.25], ["Si", "8f", 0, 0.4179, 0.5653]]}}, "notes_on_the_results": {"notes": ["The relaxed crystal is itself among the listed phases, one built by analogy with a form of BaLaSi₂.", "It has no gap, as the valence and conduction bands overlap, by at least 0.63 eV."]}, "run_times": {"relaxation_and_ground_state": ["The learned potential PET-MAD, first guess at the structure, which DFT may not use (8 atoms): 16 s on 4 vCPUs (Intel Xeon).", "r²SCAN single point, 6 runs (8 atoms): from 8 s (144 k-points, light settings) to 21 s (144 k-points, spin-polarised, light settings) on 4 vCPUs (AMD EPYC), summing to 87 s.", "r²SCAN single point, 7 runs (spin-polarised): from 7 s (16 atoms, 72 k-points, light settings) to 27 s (16 atoms, 200 k-points) on 16 vCPUs (AMD EPYC), summing to 99 s.", "r²SCAN relaxation, 4 runs: from 10 s (8 atoms, 200 k-points, 7 steps) to 38 s (16 atoms, 200 k-points, spin-polarised, 5 steps) on 16 vCPUs (AMD EPYC), summing to 87 s.", "r²SCAN single point with band energies, 3 runs (16 atoms, 200 k-points, spin-polarised): from 35 s (bands at 40 k-points) to 46 s (bands at 180 k-points) on 16 vCPUs (AMD EPYC), summing to 1.9 min.", "Together these used 88 vCPU-minutes."]}}